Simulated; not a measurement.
{"formula": "ZrFe4Ge6", "space_group": "I-42m", "property": "magnetic moments under pressure", "method": {"name": "r²SCAN, from cells of slightly less and more volume with the shape and atoms relaxed, at 0 K", "program": "dft", "known_error": "In our tests of r²SCAN on three strongly magnetic metals, the net moment's fall with pressure was within 12% of the measured one in two of them, but three times too small in YFe₂, and in 29 crystals whose d ln m/d ln V was 1 or more, another meta-GGA found no magnetic order in half, and typically differed by a factor of two in the rest."}, "notes": ["The remaining notes are on the crystal's structure and ground state.", "r²SCAN puts the magnetic metals Cr, Fe and Co too low in energy beside many of their compounds, so one that has been made can seem unstable, most of all where that element is among its competing phases.", "r²SCAN can give a metal moments that are too large, or that the real one lacks, and can choose the wrong order."], "caution": "The crystal's structure or ground state is in some doubt; see the notes after the results.", "structure": {"cell": {"a": 6.119, "c": 8.693}, "sites": [["Zr", "2a", 0, 0, 0], ["Fe", "8i", 0.1718, 0.1718, 0.4199], ["Ge", "4c", 0, 0.5, 0], ["Ge", "8i", 0.1779, 0.1779, 0.706]], "relaxed_in": "r²SCAN", "starting_structure": "a calculated one from the Alexandria database"}, "values": {"log_moment_slope_with_log_volume": 7.58, "hydrostatic_bulk_modulus_GPa": 121}, "ground_state": {"method": "r²SCAN", "program": "dft", "energy_above_hull_meV_per_atom": 160, "magnetic_order": "antiferromagnetic"}, "notes_on_the_results": {"notes": ["With 2% less and more volume (steps of 0.02 in ln V), and the shape and atoms relaxed, in the same magnetic order, the pressure changes by +2.53 and −2.29 GPa, which is a bulk modulus of 121 GPa. Each 1% of volume changes a by 0.33% and c by 0.33%.", "The integral of the spin density's size, which is 0.48 μB per atom, changes by −16.37% when squeezed and by +13.93% when stretched, so d ln m/d ln V is 7.58.", "The remaining notes are on the crystal's structure and ground state.", "In its magnetic order, a distortion shifts atoms by up to 0.02 Å, which is averaged out in the structure that is given."]}, "run_times": {"this_property": ["r²SCAN relaxation in a fixed cell, 6 runs (11 atoms, 8×8×8 k-mesh, spin-polarised): from 50 s (2 steps) to 2.2 min (3 steps) on 16 vCPUs (AMD EPYC), summing to 9.5 min."]}}